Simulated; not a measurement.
{"formula": "Ba4Pd2Bi5", "space_group": "P2/m", "property": "orbital make-up of the electronic states", "method": {"name": "r²SCAN+rVV10, with Löwdin's projections of the states", "program": "our DFT code", "known_error": "In our tests on 61 crystals, our DFT code and VASP agreed within 0.05 eV on a centre and 1 point on a share nine times in ten, but another choice of orbitals often changes a share by 10 to 60% of itself, and typically moves a centre by 0.1 eV, or by 0.3 for an early metal's d and 0.7 for a metal's p."}, "notes": ["Our DFT code projects the states on free atoms' orbitals, made orthogonal by Löwdin's method, and our own script averages over energy, so counts and shares are approximate.", "A shell's centre is the mean energy of the middle 80% of its filled states, over all its element's atoms, and its marks are the means around their 10% and 90% points. Its count includes its share of the bonds, so a formally empty shell has one too.", "Energies are from the Fermi level, and states are counted down to −12 eV, or −17 for Ba 5p, Bi 6s and Bi 6p. A shell may have gaps between its marks, so its centre is a mean and needn't be a level. Weight in a distant band can pull a mark far out, and the centre too.", "Densities of states are of both spins, and are converged to about 5%, except beside narrow peaks and in dips. Those at the Fermi level are averaged over about 0.1 eV, so beside a steep edge they take in its tail.", "The rest of the states lies in shells that aren't named, such as most elements' outer s, or in no orbital, as between the atoms. Most metals' empty p shells aren't projected on, so their neighbours' counts and shares take in part of that weight.", "The empty d shell of Ba is projected on for the shares, and not for the counts.", "The d shell of Ba is wide enough to take in part of the neighbours' states, so its weight at the Fermi level can be too high.", "These states are calculated without spin–orbit coupling, which would split Ba 5p and Bi 6p."], "structure": {"cell": {"a": 7.986, "b": 4.998, "c": 9.488, "beta": 91.08}, "sites": [["Ba", "2m", 0.2531, 0, 0.6049], ["Ba", "2m", 0.2794, 0, 0.1349], ["Pd", "2n", 0.4252, 0.5, 0.37], ["Bi", "1b", 0, 0.5, 0], ["Bi", "2n", 0.0839, 0.5, 0.3483], ["Bi", "2n", 0.3796, 0.5, 0.8667]], "relaxed_in": "r²SCAN+rVV10", "starting_structure": "a calculated one from the Alexandria database"}, "values": {"filled_shells": {"Ba 5p": {"electrons_per_atom": 6.0, "centre_eV": -13.88, "lower_mark_eV": -14.1, "upper_mark_eV": -13.4}, "Pd 4d": {"electrons_per_atom": 9.6, "centre_eV": -2.58, "lower_mark_eV": -3.5, "upper_mark_eV": -1.4}, "Bi 6s": {"electrons_per_atom": 1.8, "centre_eV": -10.63, "lower_mark_eV": -11.9, "upper_mark_eV": -7.6}, "Bi 6p": {"electrons_per_atom": 3.9, "centre_eV": -2.17, "lower_mark_eV": -4.8, "upper_mark_eV": -0.6}}, "states_at_the_fermi_level_per_eV_per_atom": 0.42, "mean_states_per_eV_per_atom_in_ranges_from_the_fermi_level": {"−1.5 to 0 eV": 0.68, "−0.3 to 0 eV": 0.35, "0 to 0.3 eV": 0.31, "0 to 1.5 eV": 0.51}, "shares_at_the_fermi_level_percent": {"Bi 6p": 54, "Ba 5d": 23, "Pd 4d": 9, "Bi 6s": 3, "the rest": 10}, "states_at_the_fermi_level_per_eV_per_atom_of_its_element": {"Ba 5d": 0.27, "Pd 4d": 0.21, "Bi 6s": 0.029, "Bi 6p": 0.49}}, "ground_state": {"method": "r²SCAN+rVV10", "program": "our DFT code", "energy_above_hull_meV_per_atom": 87, "magnetic_order": "none"}, "notes_on_the_results": {"notes": ["Within 1.5 eV of the Fermi level the density of states, per eV and atom and averaged over about 0.1 eV, is highest (1.13) at −1.30 eV. Within 1.5 eV of the Fermi level it is lowest (0.23) at +0.25 eV."]}, "run_times": {"this_property": ["Our DFT code, r²SCAN+rVV10 single point with density of states, 2 runs (11 atoms, 140 k-points, 819-point k-mesh for the density of states): 98 s to 1.7 min each on 16 vCPUs (Intel Xeon).", "Of these, the runs added for the analysis of the shells (methods run: r²SCAN+rVV10) used 26 vCPU-minutes.", "Of these, the runs added for the analysis of the Fermi level (methods run: r²SCAN+rVV10) used 27 vCPU-minutes.", "A calculation may also rest on runs that weren't added for it."]}}